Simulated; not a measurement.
{"material": "Al(001) on Mg-ended KMgF₃(001) (cubic perovskite structure)", "family": "metal films on oxides and halides", "design": {"metal": "Al(001)", "substrate": "KMgF3(001):Mg"}, "interface": "Al(001) on Mg-ended KMgF₃(001) (cubic perovskite structure)", "metal_structure": "fcc", "model": "A clean film on a clean face, at 0 K. It is strained to a common cell with at least six of its atoms to a layer, and never to a smaller one or a multiple of that, even where the two lattices match, so it usually meets the face at many different sites. The work of adhesion is the work to part them, or twice the metal's surface energy if that is less. The contact angle follows from it by the Young–Dupré equation.", "method": "r²SCAN+rVV10 with PAW at 450 eV, in the DFT code. The learned potential PET-MAD searched for the face's reconstruction and the film's placing, and DFT relaxed the lowest that it found, with the ceramic's lower half held and the film's outer layers rigid. There is no dipole correction. Each material's crystal and surface energy, and an insulator's band edges, were calculated once beforehand, and aren't among this design's timed runs.", "check_against_measurements": {"summary": "The work of adhesion was compared with published wetting, mostly read at second hand (Harding 1970, Ogino 1973, Li 1992, Gladkikh 2015, and others). Nearly all is of liquid drops, whose works were divided by 0.78, the median ratio of the liquids' measured tensions to the calculated surface energies. On 46 pairs, changes were 0.73 J/m² off, against 0.84 for predicting none, but changes of substrate alone were no better than predicting none, and Fe, Co and Ni on silica came out about 1 J/m² too low. So the least change is supported only for a change of metal. A single contact angle, fitted to all pairs, does better, at 0.60. Pairs that reacted in the laboratory were left out, though some are allowed here, such as Ti on MgO. The angle was not scored, and the height and the barrier are unchecked. Three pairs that were found later, on Y₂O₃ and BaTiO₃, were missed by 0.4 to 0.6 J/m², and leave those figures nearly as they are. Only 16 of the listed crystals were compared, so the rest are unchecked, as are films of Sb, Bi and compounds.", "properties": {"work of adhesion": {"bar": "missed, with an error in a change of 0.73 J/m² where at most 0.45 was allowed, and 73% of signs right where 80% were needed", "least_change_taken_as_resolved": "0.8 J/m²"}}, "failed": {"a work of adhesion's change between two substrates": "an error in a change of 0.68 J/m², against a bar of 0.45 and 0.60 for predicting no change"}}, "warnings": ["This face's ending names its highest atoms, or an ionic crystal's highest cation, which needn't make up its whole outer plane."], "caution": "Some of these results are doubtful; see the notes after them.", "work_of_adhesion_J_per_m2": 0.35, "work_to_part_J_per_m2": 0.35, "work_to_part_before_sides_relax_J_per_m2": 0.7, "work_to_part_by_PET_MAD_J_per_m2": 0.18, "given_back_as_sides_relax_J_per_m2": {"film": 0.13, "ceramic": 0.23}, "contact_angle_degrees": 135, "metal_surface_energy_J_per_m2": 1.2, "ceramic_surface_energy_mean_of_both_faces_J_per_m2": 0.71, "first_layer_above_highest_ceramic_atom_angstrom": 2.37, "first_layer_to_nearest_ceramic_atom": {"Al–K": {"least_angstrom": 4.96, "mean_angstrom": 5.26, "film_atoms": 10, "film_atoms_near_the_least": 6, "near_means_within_angstrom": 0.35}, "Al–F": {"least_angstrom": 1.91, "mean_angstrom": 3.17, "film_atoms": 10, "film_atoms_near_the_least": 2, "near_means_within_angstrom": 0.35}, "Al–Mg": {"least_angstrom": 3.23, "mean_angstrom": 3.44, "film_atoms": 10, "film_atoms_near_the_least": 6, "near_means_within_angstrom": 0.35}}, "in_the_top_angstrom_of_a_cell_of_the_bare_face": "2 F and 1 Mg", "area_angstrom2": 78.5, "film_principal_strains": [-0.0068, -0.0068], "angle_as_laid_between_film_shortest_in_plane_bond_and_face_shortest_repeat_degrees": 8.1, "k_mesh": [3, 3, 1], "electron_barrier_with_HSE06_edges_eV": 3.84, "ceramic_HSE06_gap_on_its_mesh_eV": 9.72, "barrier_range_over_the_middle_atoms_eV": 0.2, "barrier_definition": "The bulk's HSE06 conduction edge, lined up on the electrostatic potential at the slab's middle atoms, less the slab's r²SCAN+rVV10 Fermi level. The range is the span of those atoms' line-ups. That span is between single sites of a thin, relaxed slab, and isn't the mean's error. In 173 test designs the innermost atoms alone moved the mean by at most about 0.25 eV.", "bulk_HSE06_and_r2SCAN_edges_seconds_on_16_CPUs": 21, "crystals": ["KMgF₃ is indexed in Pm-3m, with a = 3.962 Å, as DFT relaxed it. It started from the Crystallography Open Database's entry 9006966, which PET-MAD relaxed first."], "structure_relaxed_by_PET_MAD": {"cell_angstrom": [[3.962, 7.924, 0.0], [-7.924, 3.962, 0.0], [0.0, 0.0, 30.157]], "elements": ["K", "K", "K", "K", "K", "F", "F", "F", "F", "F", "Mg", "Mg", "Mg", "Mg", "Mg", "F", "F", "F", "F", "F", "F", "F", "F", "F", "F", "K", "K", "K", "K", "K", "F", "F", "F", "F", "F", "Mg", "Mg", "Mg", "Mg", "Mg", "F", "F", "F", "F", "F", "F", "F", "F", "F", "F", "K", "K", "K", "K", "K", "F", "F", "F", "F", "F", "Mg", "Mg", "Mg", "Mg", "Mg", "F", "F", "F", "F", "F", "F", "F", "F", "F", "F", "Al", "Al", "Al", "Al", "Al", "Al", "Al", "Al", "Al", "Al", "Al", "Al", "Al", "Al", "Al", "Al", "Al", "Al", "Al", "Al", "Al", "Al", "Al", "Al", "Al", "Al", "Al", "Al", "Al", "Al", "Al", "Al", "Al", "Al", "Al", "Al", "Al", "Al", "Al", "Al"], "positions_angstrom": [[-3.962, 3.962, 5.567], [-3.962, 7.924, 5.567], [-7.924, 3.962, 5.567], [0.0, 3.962, 5.567], [0.0, 7.924, 5.567], [-1.981, 5.943, 5.5], [-1.981, 9.905, 5.5], [-5.943, 5.943, 5.5], [1.981, 5.943, 5.5], [-1.981, 1.981, 5.5], [-1.981, 5.943, 7.466], [-1.981, 9.906, 7.466], [-5.943, 5.943, 7.466], [1.981, 5.943, 7.466], [-1.981, 1.981, 7.466], [-3.962, 5.943, 7.494], [-3.962, 9.905, 7.494], [0.0, 1.981, 7.494], [0.0, 5.943, 7.494], [-3.962, 1.981, 7.494], [-1.981, 3.962, 7.494], [-1.981, 7.924, 7.494], [-5.943, 3.962, 7.494], [1.981, 3.962, 7.494], [1.981, 7.924, 7.494], [-3.962, 3.962, 9.465], [-3.962, 7.924, 9.465], [0.0, 0.0, 9.465], [0.0, 3.962, 9.465], [0.0, 7.924, 9.465], [-1.981, 5.943, 9.465], [-1.981, 9.905, 9.465], [-5.943, 5.943, 9.465], [1.981, 5.943, 9.465], [-1.981, 1.981, 9.465], [-1.983, 5.953, 11.444], [-1.98, 9.897, 11.444], [-5.953, 5.942, 11.444], [1.981, 5.943, 11.427], [-1.972, 1.983, 11.444], [-3.97, 5.938, 11.512], [-3.96, 9.909, 11.471], [-0.0, 1.981, 11.455], [-0.003, 5.939, 11.47], [-3.956, 1.986, 11.511], [-1.986, 3.969, 11.512], [-1.983, 7.924, 11.456], [-5.941, 3.955, 11.514], [1.984, 3.959, 11.472], [1.976, 7.927, 11.473], [-3.963, 3.961, 13.435], [-3.987, 7.931, 13.418], [-7.931, 3.937, 13.42], [0.008, 3.984, 13.418], [0.024, 7.916, 13.417], [-1.956, 6.039, 13.48], [-2.008, 9.808, 13.482], [-6.042, 5.972, 13.483], [1.979, 5.939, 13.426], [-1.885, 1.954, 13.481], [-1.946, 5.831, 15.428], [-2.019, 10.018, 15.432], [-5.832, 5.98, 15.432], [1.979, 5.943, 15.379], [-2.094, 1.943, 15.429], [-3.894, 5.972, 15.378], [-3.964, 9.872, 15.428], [-0.008, 1.975, 16.062], [-0.002, 5.975, 15.431], [-4.032, 1.947, 15.382], [-1.953, 3.893, 15.38], [-1.99, 7.921, 16.064], [-5.978, 4.031, 15.382], [1.943, 3.962, 15.438], [2.009, 7.922, 15.428], [-0.754, 16.269, 18.587], [-1.28, 13.468, 18.609], [-1.61, 10.615, 18.611], [1.964, 15.843, 17.969], [-3.562, 16.57, 18.59], [-3.978, 13.859, 17.964], [-4.412, 11.148, 18.586], [1.567, 13.143, 18.608], [-6.679, 14.251, 18.61], [-3.25, 19.375, 18.59], [0.774, 17.422, 20.612], [0.384, 14.668, 20.6], [-0.021, 11.879, 20.593], [-0.429, 9.09, 20.599], [-2.002, 17.821, 20.621], [-2.404, 15.045, 20.611], [-2.81, 12.286, 20.598], [-4.779, 18.223, 20.612], [-5.157, 15.435, 20.603], [-5.564, 12.674, 20.614], [-0.812, 16.242, 22.663], [-1.208, 13.468, 22.663], [-1.605, 10.695, 22.663], [1.961, 15.846, 22.663], [-3.586, 16.638, 22.663], [-3.982, 13.865, 22.663], [-4.378, 11.091, 22.663], [1.565, 13.072, 22.663], [-6.756, 14.261, 22.663], [-3.19, 19.412, 22.663], [0.773, 17.431, 24.657], [0.376, 14.657, 24.657], [-0.02, 11.884, 24.657], [-0.416, 9.11, 24.657], [-2.001, 17.827, 24.657], [-2.397, 15.053, 24.657], [-2.793, 12.28, 24.657], [-4.774, 18.223, 24.657], [-5.171, 15.45, 24.657], [-5.567, 12.676, 24.657]]}, "structure_relaxed_by_DFT": {"cell_angstrom": [[3.962, 7.924, 0.0], [-7.924, 3.962, 0.0], [0.0, 0.0, 30.157]], "elements": ["K", "K", "K", "K", "K", "F", "F", "F", "F", "F", "Mg", "Mg", "Mg", "Mg", "Mg", "F", "F", "F", "F", "F", "F", "F", "F", "F", "F", "K", "K", "K", "K", "K", "F", "F", "F", "F", "F", "Mg", "Mg", "Mg", "Mg", "Mg", "F", "F", "F", "F", "F", "F", "F", "F", "F", "F", "K", "K", "K", "K", "K", "F", "F", "F", "F", "F", "Mg", "Mg", "Mg", "Mg", "Mg", "F", "F", "F", "F", "F", "F", "F", "F", "F", "F", "Al", "Al", "Al", "Al", "Al", "Al", "Al", "Al", "Al", "Al", "Al", "Al", "Al", "Al", "Al", "Al", "Al", "Al", "Al", "Al", "Al", "Al", "Al", "Al", "Al", "Al", "Al", "Al", "Al", "Al", "Al", "Al", "Al", "Al", "Al", "Al", "Al", "Al", "Al", "Al"], "positions_angstrom": [[-3.962, 3.962, 5.567], [-3.962, 7.924, 5.567], [-7.924, 3.962, 5.567], [0.0, 3.962, 5.567], [0.0, 7.924, 5.567], [-1.981, 5.943, 5.5], [-1.981, 9.905, 5.5], [-5.943, 5.943, 5.5], [1.981, 5.943, 5.5], [-1.981, 1.981, 5.5], [-1.981, 5.943, 7.466], [-1.981, 9.906, 7.466], [-5.943, 5.943, 7.466], [1.981, 5.943, 7.466], [-1.981, 1.981, 7.466], [-3.962, 5.943, 7.494], [-3.962, 9.905, 7.494], [0.0, 1.981, 7.494], [0.0, 5.943, 7.494], [-3.962, 1.981, 7.494], [-1.981, 3.962, 7.494], [-1.981, 7.924, 7.494], [-5.943, 3.962, 7.494], [1.981, 3.962, 7.494], [1.981, 7.924, 7.494], [-3.962, 3.962, 9.465], [-3.962, 7.924, 9.465], [0.0, 0.0, 9.465], [0.0, 3.962, 9.465], [0.0, 7.924, 9.465], [-1.981, 5.943, 9.465], [-1.981, 9.905, 9.465], [-5.943, 5.943, 9.465], [1.981, 5.943, 9.465], [-1.981, 1.981, 9.465], [-1.984, 5.955, 11.453], [-1.981, 9.892, 11.453], [-5.957, 5.941, 11.453], [1.98, 5.943, 11.432], [-1.97, 1.983, 11.453], [-3.973, 5.938, 11.499], [-3.961, 9.909, 11.452], [-0.001, 1.981, 11.426], [-0.004, 5.939, 11.452], [-3.954, 1.985, 11.499], [-1.987, 3.971, 11.499], [-1.982, 7.924, 11.426], [-5.94, 3.952, 11.499], [1.984, 3.959, 11.452], [1.976, 7.926, 11.452], [-3.965, 3.961, 13.447], [-4.001, 7.931, 13.429], [-7.935, 3.925, 13.429], [0.005, 3.998, 13.428], [0.034, 7.915, 13.428], [-1.954, 6.06, 13.463], [-2.013, 9.787, 13.463], [-6.064, 5.972, 13.464], [1.978, 5.942, 13.409], [-1.866, 1.951, 13.463], [-1.953, 5.838, 15.425], [-2.017, 10.009, 15.426], [-5.843, 5.974, 15.426], [1.977, 5.942, 15.383], [-2.09, 1.948, 15.425], [-3.903, 5.974, 15.312], [-3.964, 9.867, 15.369], [-0.007, 1.979, 16.058], [-0.005, 5.98, 15.37], [-4.029, 1.948, 15.312], [-1.953, 3.898, 15.312], [-1.988, 7.922, 16.058], [-5.979, 4.024, 15.312], [1.939, 3.959, 15.37], [2.015, 7.925, 15.368], [-0.787, 16.255, 18.535], [-1.262, 13.463, 18.565], [-1.598, 10.636, 18.565], [1.965, 15.846, 17.964], [-3.569, 16.614, 18.535], [-3.975, 13.863, 17.964], [-4.391, 11.111, 18.536], [1.565, 13.129, 18.563], [-6.692, 14.261, 18.563], [-3.209, 19.394, 18.536], [0.783, 17.416, 20.54], [0.391, 14.664, 20.534], [-0.018, 11.881, 20.563], [-0.428, 9.098, 20.534], [-1.999, 17.824, 20.585], [-2.407, 15.042, 20.54], [-2.801, 12.291, 20.534], [-4.782, 18.233, 20.54], [-5.159, 15.434, 20.534], [-5.553, 12.682, 20.54], [-0.812, 16.239, 22.562], [-1.208, 13.466, 22.562], [-1.604, 10.692, 22.562], [1.962, 15.843, 22.562], [-3.585, 16.636, 22.562], [-3.981, 13.862, 22.562], [-4.378, 11.088, 22.562], [1.566, 13.07, 22.562], [-6.755, 14.258, 22.562], [-3.189, 19.409, 22.562], [0.773, 17.428, 24.556], [0.377, 14.654, 24.556], [-0.019, 11.881, 24.556], [-0.415, 9.108, 24.556], [-2.0, 17.824, 24.556], [-2.396, 15.051, 24.556], [-2.793, 12.277, 24.556], [-4.774, 18.22, 24.556], [-5.17, 15.447, 24.556], [-5.566, 12.673, 24.556]]}, "notes_on_the_results": {"warnings": ["The ceramic's top, from which the height is taken, is at its highest F, and 0.59 Å above the bare face's. Of the atoms in its outer 1 Å, 2 of 10 F have risen by 0.59 Å and 8 of 10 F have sunk by 0.10 to 0.16 Å. The rest have kept their heights within 0.1 Å."]}, "run_times": ["search of a film's placings with PET-MAD (115 atoms): 95 s on 16 vCPUs (AMD EPYC).", "r²SCAN+rVV10 relaxation of a slab, 5 runs (40 to 115 atoms): 27 to 393 s each on 16 vCPUs (AMD EPYC, Intel Xeon).", "r²SCAN+rVV10 levels of a slab (115 atoms): 40 s on 16 vCPUs (AMD EPYC)."]}